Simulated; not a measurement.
{"property": "how strain changes a hop's barrier", "host": "zinc-blende GaAs", "formula": "GaAs", "defect": "B on a site of Ga paired with a vacancy of Ga", "symbol": "B_Ga–v_Ga", "method": "Plane-wave PAW DFT, in a supercell of 256 sites with one k-point away from Γ, Gaussian smearing of 0.01 eV and no symmetry, at 0 K and without vibrations, dispersion or spin–orbit coupling. The starts are the lowest form and the highest saddle of the lowest path for long-range travel that a search with elastic bands had found in r²SCAN, without strain and with an older build. That path keeps the vacancy within 5.6 Å of the guest. r²SCAN relaxed the atoms to 0.005 eV/Å without strain, and to 0.01 at each strain of the series. The saddle, to twice those forces, came from a minimum-mode search that tested its curvature and order once but not its ends, and was mostly followed by relaxations across that mode and our own Newton steps along it. HSE06 and PBEsol each moved the atoms again, without strain. Each method has its own lattice and elastic constants, and its cutoff's middle is 450 eV in r²SCAN, 390 eV in HSE06 and 390 eV in PBEsol. Each relaxed cell was searched for lower electronic states. A strained one starts from the unstrained structure and magnetic order, so another form may come lower under strain. Dipoles come from the stress less the perfect supercell's, averaged over the defect's own symmetry. Charged formation energies have Kumagai and Oba's correction, with r²SCAN's static permittivity and its slope in the strain. Their dipoles take the band edge's own slope, in place of the program's estimated offset. A barrier is a plain difference of energies.", "known_error": "This kind missed its check against measurements. The main methods missed five measured migration volumes, all small, by 93% of their mean size on average. Only one was in a host with a gap, germanium, where r²SCAN has the right sign but over twice the size. No saddle's anisotropy was checked. A migration volume can depend on the supercell's size, mostly in oxides and Ge. In r²SCAN a larger supercell changed 13 of 77 migration volumes by over 10% and 0.5 Å³, with a median of 19% among those. Ten of them were among the 32 in oxides, and two among the five in Ge.", "definitions": "Strain and stress are positive in tension. The conventional cell's a lies along x and its b in the plane of x and y, and tensors are listed as xx, yy, zz, yz, xz and xy. The elastic dipole is minus the formation energy's slope in the strain, with the atoms' chemical potentials fixed. The relaxation volume is that energy's slope in the pressure, where 1 Å³ is 6.24 meV/GPa. It's the crystal's change of volume at a fixed number of sites. An atom's listed neighbours are only its nearest, and may leave out bonds that are over about a tenth longer. So these volumes and the series leave out the new site that a vacancy's atom may take elsewhere, which its formation volume and enthalpy would include. A charged defect's values depend on where its electrons go, and have the Fermi level tied to the valence band's top unless they name the conduction band. Where a strain splits either edge, dipoles and slopes take its mean. The barrier is the saddle's energy over the lowest form's, which needn't lie beside it, and leaves out the defect's formation. The migration dipole is the saddle's less the mean over the lowest form's orientations, and a positive migration volume means that pressure raises the barrier. Under biaxial strain the crystal is a film on the named plane with a free face, and under uniaxial stress a bar along the named direction with free sides, both by linear elasticity. Slopes are for the printed orientation under each equivalent plane or direction. The series takes at each sign the one that lowers the energy most, as if the defect could turn, and does so for the form and the saddle separately, so it gives the easiest copy of this hop, which needn't be enough for long-range travel. The barrier's slopes hold only while a strain splits the lowest form's orientations by less than kT.", "notes": ["This charge needn't be the stable one at a given Fermi level."], "host_crystal": {"space_group": "F-43m", "a_b_c_Å": {"r²SCAN": [5.668, 5.668, 5.668], "HSE06": [5.684, 5.684, 5.684], "PBEsol": [5.659, 5.659, 5.659]}, "volume_per_atom_Å3": {"r²SCAN": 22.76, "HSE06": 22.95, "PBEsol": 22.66}, "bulk_modulus_GPa": {"r²SCAN": 72, "HSE06": 72, "PBEsol": 69}, "elastic_constants_in_r²SCAN_GPa": {"C11": 117, "C12": 50, "C44": 60}, "band_gap_eV": {"r²SCAN": 0.96, "HSE06": 1.28, "PBEsol": 0.43}, "gap_under_pressure_meV_per_GPa": {"r²SCAN": 110.7, "HSE06": 117.0, "PBEsol": 107.0}}, "lowest_form": {"charge": -3, "net_spin_μB": 0, "structure_in_r²SCAN": {"point_group_within_0.04_Å": "m", "in_words": "One B has 4 As at 2.13 to 2.19 Å, and lies on a site of Ga, which in the perfect crystal has 4 neighbours at a mean 2.45 Å. A site of Ga, which in the perfect crystal has 4 neighbours at a mean 2.45 Å, is empty, with 3 As at 2.16 to 2.17 Å and 1 As at 2.40 Å from its middle. The host's other largest moves are As by 0.37 Å.", "nearest_atoms_Å": ["B 1.42 -1.42 0.03", "As 0.10 -0.10 1.05", "As 2.69 -2.69 1.23", "As -2.69 0.18 -1.26", "As -0.18 2.69 -1.26", "As -2.68 2.68 1.23", "As 2.65 -0.16 -1.27", "As 0.16 -2.65 -1.27"]}, "Bader_charges_and_volumes_in_r²SCAN": "B +0.21 e and 10.5 Å³; the perfect host's As -0.77 e and 28.9 Å³; the perfect host's Ga +0.77 e and 16.6 Å³", "elastic_dipole_eV": {"r²SCAN": [-14.3, -14.3, -16.0, 0.0, 0.0, -1.1], "HSE06": [-14.7, -14.7, -16.6, 0.0, 0.0, -1.3], "PBEsol": [-16.0, -16.0, -17.8, 0.0, 0.0, -1.3]}, "relaxation_volume_Å3": {"r²SCAN": -32.8, "HSE06": -34.2, "PBEsol": -38.4}, "relaxation_volume_with_the_Fermi_level_at_the_conduction_band_Å3": {"r²SCAN": -86.0, "HSE06": -90.4, "PBEsol": -89.8}}, "saddle": {"charge": -3, "net_spin_μB": 0, "structure_in_r²SCAN": {"point_group_within_0.04_Å": "1", "in_words": "One B lies between the sites, with 2 As at 1.94 to 2.07 Å. A site of Ga, which in the perfect crystal has 4 neighbours at a mean 2.45 Å, is empty, with 3 As at 2.15 to 2.21 Å and 1 As at 2.99 Å from its middle. A site of Ga, which in the perfect crystal has 4 neighbours at a mean 2.45 Å, is empty, with 1 As at 2.06 Å, 2 As at 2.21 to 2.22 Å and 1 As at 2.44 Å from its middle. The host's other largest moves are As by 0.60 Å, As by 0.37 Å and As by 0.30 Å.", "nearest_atoms_Å": ["B -0.57 -0.23 -0.19", "As -0.20 0.45 1.59", "As -2.33 -0.08 -1.29", "As 2.93 -2.55 1.36", "As 0.26 -2.39 -1.17", "As 2.96 -0.01 -1.19", "As 0.18 2.73 -1.22", "As -2.43 2.83 1.35"]}, "Bader_charges_and_volumes_in_r²SCAN": "B +0.16 e and 12.8 Å³", "elastic_dipole_eV": {"r²SCAN": [-9.5, -10.0, -7.8, -1.9, -4.0, 1.3], "HSE06": [-9.7, -10.6, -8.3, -1.9, -4.0, 1.1], "PBEsol": [-11.9, -14.5, -10.4, -1.2, -3.3, 0.6]}, "relaxation_volume_Å3": {"r²SCAN": -20.1, "HSE06": -21.2, "PBEsol": -28.4}, "relaxation_volume_with_the_Fermi_level_at_the_conduction_band_Å3": {"r²SCAN": -73.3, "HSE06": -77.5, "PBEsol": -79.8}}, "hop": {"largest_moves_between_its_ends": "B by (-2.9, 2.9, 0.0) Å", "barrier_eV": {"r²SCAN": 2.92, "HSE06": 3.07, "PBEsol": 2.79}, "migration_dipole_eV": {"r²SCAN": [5.4, 4.9, 7.0, -1.9, -4.0, 1.3], "HSE06": [5.7, 4.7, 7.0, -1.9, -4.0, 1.1], "PBEsol": [4.7, 2.1, 6.2, -1.2, -3.3, 0.6]}, "migration_volume_Å3": {"r²SCAN": 12.7, "HSE06": 13.0, "PBEsol": 10.0}, "slopes_of_the_barrier": {"meV_per_%_of_biaxial_strain": {"(0 0 1)": {"r²SCAN": -43, "HSE06": -45, "PBEsol": -12}, "(0 1 0)": {"r²SCAN": -82, "HSE06": -87, "PBEsol": -90}, "(1 0 0)": {"r²SCAN": -73, "HSE06": -69, "PBEsol": -41}}, "meV_per_%_of_strain_under_uniaxial_stress": {"[1 1 0]": {"r²SCAN": -34, "HSE06": -34, "PBEsol": -12}, "[1 -1 0]": {"r²SCAN": -8, "HSE06": -10, "PBEsol": 0}, "[1 0 -1]": {"r²SCAN": -81, "HSE06": -84, "PBEsol": -78}, "[0 1 1]": {"r²SCAN": -17, "HSE06": -15, "PBEsol": -8}, "[0 1 -1]": {"r²SCAN": -55, "HSE06": -53, "PBEsol": -33}, "[1 0 1]": {"r²SCAN": 0, "HSE06": -2, "PBEsol": -10}}}, "classical_rates_with_an_assumed_prefactor_of_1e13_per_s": {"at_400_°C": {"log10_of_hops_per_s": {"r²SCAN": -8.9, "HSE06": -10.0, "PBEsol": -7.9}, "factor_at_1_GPa_of_pressure": {"r²SCAN": 0.25, "HSE06": 0.25, "PBEsol": 0.34}, "range_of_the_methods_in_decades": 2.1}}}, "agreement_of_the_methods": "Each of the defect's volumes and slopes has 3 methods. Of the 14 that aren't close to zero, they differ on the sign of 1 (the uniaxial slope for the barrier on [1 0 1]), and their range is a median 34% of the largest size.", "series_in_r²SCAN": {"hydrostatic_pressure": {"volume_change_%": [-1.5, 0.0, 1.5], "pressure_GPa": [1.13, 0.0, -1.05], "lowest_form": {"mean_distance_from_B_to_its_4_nearest_As_Å": [2.156, 2.166, 2.177], "mean_distance_from_an_empty_site_of_Ga_to_its_neighbours_Å": [2.193, 2.224, 2.254]}, "saddle": {"mean_distance_from_B_to_its_2_nearest_As_Å": [2.008, 2.006, 2.006], "mean_distance_from_an_empty_site_of_Ga_to_its_neighbours_Å": [2.284, 2.311, 2.339]}, "barrier_eV": [3.004, 2.921, 2.832]}, "biaxial_strain_on_(0 0 1)_unless_another_is_named": {"strain_%": [-2.0, -1.0, 0.0, 1.0, 2.0], "stress_GPa": [-2.68, -1.29, 0.0, 1.2, 2.31], "volume_change_per_unit_strain": 1.15, "lowest_form": {"plane": ["(0 1 0)", "(0 1 0)", null, "(0 0 1)", "(0 0 1)"], "mean_distance_from_B_to_its_4_nearest_As_Å": [2.149, 2.157, 2.166, 2.173, 2.179], "mean_distance_from_an_empty_site_of_Ga_to_its_neighbours_Å": [2.183, 2.202, 2.224, 2.251, 2.279]}, "saddle": {"plane": ["(0 0 1)", "(0 0 1)", null, "(0 1 0)", "(0 1 0)"], "mean_distance_from_B_to_its_2_nearest_As_Å": [2.032, 2.018, 2.006, 2.025, 2.051], "mean_distance_from_an_empty_site_of_Ga_to_its_neighbours_Å": [2.263, 2.287, 2.311, 2.329, 2.346]}, "barrier_eV": [2.981, 2.963, 2.921, 2.85, 2.757]}, "uniaxial_stress_along_[1 1 0]_unless_another_is_named": {"strain_%": [-1.0, 0.0, 1.0], "stress_GPa": [-1.26, 0.0, 1.19], "volume_change_per_unit_strain": 0.56, "lowest_form": {"direction": ["[1 0 -1]", null, "[1 -1 0]"], "mean_distance_from_B_to_its_4_nearest_As_Å": [2.162, 2.166, 2.168], "mean_distance_from_an_empty_site_of_Ga_to_its_neighbours_Å": [2.213, 2.224, 2.238]}, "saddle": {"direction": ["[1 0 1]", null, "[1 0 -1]"], "mean_distance_from_B_to_its_2_nearest_As_Å": [1.995, 2.006, 2.011], "mean_distance_from_an_empty_site_of_Ga_to_its_neighbours_Å": [2.306, 2.311, 2.324]}, "barrier_eV": [2.923, 2.921, 2.858]}}, "run_times": ["r²SCAN relaxation and search for lower states of the perfect supercell, in the DFT code (256 atoms): 281 s on 32 vCPUs (AMD EPYC).", "r²SCAN relaxation and search for lower states, in the DFT code (255 atoms): 284 s on 32 vCPUs (AMD EPYC).", "r²SCAN relaxations and searches for lower states under strain of the perfect supercell, in the DFT code, 6 runs (256 atoms): 473 to 864 s each on 32 vCPUs (AMD EPYC, Intel Xeon).", "r²SCAN relaxations and searches for lower states under strain, in the DFT code (255 atoms): 2,463 s on 32 vCPUs (AMD EPYC).", "r²SCAN saddle search and search for lower states, in the DFT code (255 atoms): 1,547 s on 32 vCPUs (AMD EPYC).", "r²SCAN saddle searches and searches for lower states under strain, in the DFT code (255 atoms): 3,521 s on 32 vCPUs (AMD EPYC).", "HSE06 relaxation and search for lower states of the perfect supercell, in the DFT code (256 atoms): 90 s on one H200.", "HSE06 relaxation and search for lower states, in the DFT code (255 atoms): 94 s on one H200.", "HSE06 saddle search and search for lower states, in the DFT code (255 atoms): 142 s on one H200.", "PBEsol relaxation and search for lower states of the perfect supercell, in the DFT code (256 atoms): 171 s on 32 vCPUs (AMD EPYC).", "PBEsol relaxation and search for lower states, in the DFT code (255 atoms): 211 s on 32 vCPUs (AMD EPYC).", "PBEsol saddle search and search for lower states, in the DFT code (255 atoms): 359 s on 32 vCPUs (AMD EPYC)."]}